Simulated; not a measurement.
{"formula": "YRh2In2", "space_group": "P2_1/m", "property": "electric field gradients and quadrupole couplings", "method": {"name": "r²SCAN", "program": "dft", "known_error": "In our tests on 74 crystals, 83 quadrupole couplings of various elements lay typically 10% from the measured ones, and within 25% four times in five, though small ones can be far off."}, "notes": ["The gradients are for atoms at rest. Vzz is the tensor's principal value of largest size. A coupling is the size of eQVzz/h, for the isotope's tabulated quadrupole moment Q (Stone, IAEA, INDC(NDS)-0833, 2021). A site's number counts its element's sites in the structure's order.", "Spin–orbit coupling is left out, which can move the gradients at and beside In. In our tests it moved some heavy elements' by next to nothing, and Bi's in Bi₂Se₃ by over half."], "caution": "Some of these results are doubtful; see the notes after them.", "structure": {"cell": {"a": 5.193, "b": 4.615, "c": 8.873, "beta": 105.28}, "sites": [["Y", "2e", 0.1902, 0.25, 0.2682], ["Rh", "2e", 0.1113, 0.25, 0.9091], ["Rh", "2e", 0.7006, 0.25, 0.529], ["In", "2e", 0.2481, 0.25, 0.6362], ["In", "2e", 0.6489, 0.25, 0.9732]], "relaxed_in": "r²SCAN", "starting_structure": "a calculated one from the Alexandria database"}, "values": {"sites": {"Y": {"Vzz_1e21_V_per_m2": 12.6, "asymmetry": 0.41}, "Rh1": {"Vzz_1e21_V_per_m2": 2.47, "asymmetry": 0.59}, "Rh2": {"Vzz_1e21_V_per_m2": 3.52, "asymmetry": 0.13}, "In1": {"Vzz_1e21_V_per_m2": -13.2, "asymmetry": 0.15, "Vzz_axis": "at 22° to its shortest bond (to Rh)", "isotope": "115In", "quadrupole_coupling_size_MHz": 247, "highest_NQR_line_MHz": 41.1}, "In2": {"Vzz_1e21_V_per_m2": 17.6, "asymmetry": 0.65, "Vzz_axis": "at 69° to its shortest bond (to Rh)", "isotope": "115In", "quadrupole_coupling_size_MHz": 329, "highest_NQR_line_MHz": 52.9}}}, "ground_state": {"method": "r²SCAN", "program": "dft", "energy_above_hull_meV_per_atom": 95, "magnetic_order": "none"}, "notes_on_the_results": {"notes": ["By Löwdin's projections, In1's p orbital along the axis of Vzz holds 0.80 electrons, and the two across it 0.67 each on average; In2's p orbital along the axis of Vzz holds 0.64 electrons, and the two across it 0.76 each on average. These counts move charge from anions to cations, so they compare only between sites with like neighbours, and to about 0.03 electron. In our tests an imbalance of under 0.2 electron followed the gradient poorly.", "At Y, Rh1 and Rh2, a coarser mesh of k-points may change the gradient by up to a quarter, or by 0.04 × 10²¹ V/m² where it is small."]}, "run_times": {"this_property": ["r²SCAN single point with electric field gradients, 2 runs (10 atoms): 17 s (924 k-points) and 29 s (1,944 k-points) on 16 vCPUs (AMD EPYC).", "r²SCAN single point (10 atoms, 480 k-points): 17 s on 16 vCPUs (AMD EPYC).", "Together these used 17 vCPU-minutes."]}}